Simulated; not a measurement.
{"series": "Responses to fields and strains: Hf0.5Zr0.5O2 with 2 La on cation sites, 1 X on cation sites and 1 anion vacancy, in a cell of 32 formula units, stress-free", "what_changes": "the element X", "about": "These values are gathered from the members' own records, and the series may have further members that aren't given here. A pair of members is compared in the methods that have both. The methods disagree on it if two put it in opposite orders, each by more than any stated margin, and it's otherwise too close to tell if one is within that margin. Signs are counted likewise. A percentage is null where the mean size is within the margin. Agreement between methods doesn't show that they're right.", "quantities": [{"quantity": "the polar phase's mean static permittivity", "methods_and_checks": ["DFT, for one domain at 0 K, from structures that the learned potential PET-MAD proposed. Each functional has its own relaxations. Against measurements, the static permittivity of stress-free cells in r²SCAN+rVV10 had errors of −31 to +145% (8 values) in HfO2 and its alloys and −11 to +27% (6 values) in ZrO2 and its alloys."], "members": [{"member": "Si", "r²SCAN+rVV10": 24.0, "r²SCAN": 25.0, "PBEsol": 25.7, "LDA": 24.4, "HSE06": 24.4}, {"member": "Ge", "r²SCAN+rVV10": 24.0, "r²SCAN": 24.9, "PBEsol": 25.5, "LDA": 24.2, "HSE06": 24.1}, {"member": "Ce", "r²SCAN+rVV10": 24.9, "r²SCAN": 25.7, "PBEsol": 26.3, "LDA": 24.9, "HSE06": 24.8}, {"member": "Ti", "r²SCAN+rVV10": 25.1, "r²SCAN": 26.1, "PBEsol": 26.6, "LDA": 24.9, "HSE06": 25.1}], "agreement": {"margin": 0.2, "all methods": {"on_each_member's_sign": {"agree": 4, "disagree": 0}, "on_each_pair's_order": {"agree": 4, "disagree": 0, "too_close_to_tell": 2}}, "r²SCAN against r²SCAN+rVV10": {"on_each_member's_sign": {"agree": 4, "disagree": 0}, "on_each_pair's_order": {"agree": 4, "disagree": 0, "too_close_to_tell": 2}, "mean_difference": 0.925, "mean_absolute_difference_as_percent_of_the_mean_size": 3.8, "mean_absolute_difference_in_changes_between_members_as_percent_of_their_mean_size": 16.7}, "PBEsol against r²SCAN+rVV10": {"on_each_member's_sign": {"agree": 4, "disagree": 0}, "on_each_pair's_order": {"agree": 4, "disagree": 0, "too_close_to_tell": 2}, "mean_difference": 1.53, "mean_absolute_difference_as_percent_of_the_mean_size": 6.2, "mean_absolute_difference_in_changes_between_members_as_percent_of_their_mean_size": 21.4}, "LDA against r²SCAN+rVV10": {"on_each_member's_sign": {"agree": 4, "disagree": 0}, "on_each_pair's_order": {"agree": 4, "disagree": 0, "too_close_to_tell": 2}, "mean_difference": 0.1, "mean_absolute_difference_as_percent_of_the_mean_size": 0.8, "mean_absolute_difference_in_changes_between_members_as_percent_of_their_mean_size": 47.6}, "HSE06 against r²SCAN+rVV10": {"on_each_member's_sign": {"agree": 4, "disagree": 0}, "on_each_pair's_order": {"agree": 4, "disagree": 0, "too_close_to_tell": 2}, "mean_difference": 0.1, "mean_absolute_difference_as_percent_of_the_mean_size": 0.6, "mean_absolute_difference_in_changes_between_members_as_percent_of_their_mean_size": 38.1}}}, {"quantity": "the polar phase's e33, in C/m²", "methods_and_checks": ["DFT, for one domain at 0 K, from structures that the learned potential PET-MAD proposed. Each functional has its own relaxations. Signs are for an axis along the polarisation, as counted from the fluorite structure. This quantity wasn't checked against measurements in HfO2 or ZrO2."], "members": [{"member": "Si", "r²SCAN+rVV10": -1.11, "r²SCAN": -1.01, "PBEsol": -1.05, "LDA": -1.26, "HSE06": -1.04}, {"member": "Ge", "r²SCAN+rVV10": -1.24, "r²SCAN": -1.13, "PBEsol": -1.16, "LDA": -1.33, "HSE06": -1.13}, {"member": "Ce", "r²SCAN+rVV10": -1.52, "r²SCAN": -1.37, "PBEsol": -1.39, "LDA": -1.55, "HSE06": -1.33}, {"member": "Ti", "r²SCAN+rVV10": -1.63, "r²SCAN": -1.57, "PBEsol": -1.49, "LDA": -1.66, "HSE06": -1.51}], "agreement": {"margin": 0.015, "all methods": {"on_each_member's_sign": {"agree": 4, "disagree": 0}, "on_each_pair's_order": {"agree": 6, "disagree": 0}}, "r²SCAN against r²SCAN+rVV10": {"on_each_member's_sign": {"agree": 4, "disagree": 0}, "on_each_pair's_order": {"agree": 6, "disagree": 0}, "mean_difference": 0.105, "mean_absolute_difference_as_percent_of_the_mean_size": 7.6, "mean_absolute_difference_in_changes_between_members_as_percent_of_their_mean_size": 15.2}, "PBEsol against r²SCAN+rVV10": {"on_each_member's_sign": {"agree": 4, "disagree": 0}, "on_each_pair's_order": {"agree": 6, "disagree": 0}, "mean_difference": 0.103, "mean_absolute_difference_as_percent_of_the_mean_size": 7.5, "mean_absolute_difference_in_changes_between_members_as_percent_of_their_mean_size": 15.8}, "LDA against r²SCAN+rVV10": {"on_each_member's_sign": {"agree": 4, "disagree": 0}, "on_each_pair's_order": {"agree": 6, "disagree": 0}, "mean_difference": -0.075, "mean_absolute_difference_as_percent_of_the_mean_size": 5.5, "mean_absolute_difference_in_changes_between_members_as_percent_of_their_mean_size": 22.8}, "HSE06 against r²SCAN+rVV10": {"on_each_member's_sign": {"agree": 4, "disagree": 0}, "on_each_pair's_order": {"agree": 6, "disagree": 0}, "mean_difference": 0.122, "mean_absolute_difference_as_percent_of_the_mean_size": 8.9, "mean_absolute_difference_in_changes_between_members_as_percent_of_their_mean_size": 20.1}}}, {"quantity": "the polar phase's d33 with its plane clamped, in pm/V", "methods_and_checks": ["DFT, for one domain at 0 K, from structures that the learned potential PET-MAD proposed. Each functional has its own relaxations. Signs are for an axis along the polarisation, as counted from the fluorite structure. This quantity wasn't checked against measurements in HfO2 or ZrO2."], "members": [{"member": "Si", "r²SCAN+rVV10": -3.29, "r²SCAN": -3.08, "PBEsol": -3.27, "LDA": -3.71, "HSE06": -3.2}, {"member": "Ge", "r²SCAN+rVV10": -3.45, "r²SCAN": -3.14, "PBEsol": -3.32, "LDA": -3.65, "HSE06": -3.05}, {"member": "Ce", "r²SCAN+rVV10": -4.27, "r²SCAN": -3.85, "PBEsol": -4.01, "LDA": -4.25, "HSE06": -3.6}, {"member": "Ti", "r²SCAN+rVV10": -4.63, "r²SCAN": -4.49, "PBEsol": -4.34, "LDA": -4.64, "HSE06": -4.19}], "agreement": {"margin": 0.05, "all methods": {"on_each_member's_sign": {"agree": 4, "disagree": 0}, "on_each_pair's_order": {"agree": 5, "disagree": 1}}, "r²SCAN against r²SCAN+rVV10": {"on_each_member's_sign": {"agree": 4, "disagree": 0}, "on_each_pair's_order": {"agree": 6, "disagree": 0}, "mean_difference": 0.27, "mean_absolute_difference_as_percent_of_the_mean_size": 6.9, "mean_absolute_difference_in_changes_between_members_as_percent_of_their_mean_size": 19.4}, "PBEsol against r²SCAN+rVV10": {"on_each_member's_sign": {"agree": 4, "disagree": 0}, "on_each_pair's_order": {"agree": 5, "disagree": 0, "too_close_to_tell": 1}, "mean_difference": 0.175, "mean_absolute_difference_as_percent_of_the_mean_size": 4.5, "mean_absolute_difference_in_changes_between_members_as_percent_of_their_mean_size": 19.4}, "LDA against r²SCAN+rVV10": {"on_each_member's_sign": {"agree": 4, "disagree": 0}, "on_each_pair's_order": {"agree": 5, "disagree": 1}, "mean_difference": -0.152, "mean_absolute_difference_as_percent_of_the_mean_size": 4.2, "mean_absolute_difference_in_changes_between_members_as_percent_of_their_mean_size": 31.2}, "HSE06 against r²SCAN+rVV10": {"on_each_member's_sign": {"agree": 4, "disagree": 0}, "on_each_pair's_order": {"agree": 5, "disagree": 1}, "mean_difference": 0.4, "mean_absolute_difference_as_percent_of_the_mean_size": 10.2, "mean_absolute_difference_in_changes_between_members_as_percent_of_their_mean_size": 36.8}}}, {"quantity": "the tetragonal phase's mean static permittivity", "methods_and_checks": ["DFT, for one domain at 0 K, from structures that the learned potential PET-MAD proposed. Each functional has its own relaxations. Against measurements, the static permittivity of stress-free cells in r²SCAN+rVV10 had errors of −31 to +145% (8 values) in HfO2 and its alloys and −11 to +27% (6 values) in ZrO2 and its alloys."], "members": [{"member": "Si", "note": "In r²SCAN+rVV10, r²SCAN, PBEsol and HSE06 the tetragonal cell has distorted with the cell's own period, and only 67 to 79% of the Hf and Zr that could have eight bonds keep them. That can halve its permittivity.", "r²SCAN+rVV10": 40.1, "r²SCAN": 41.3, "PBEsol": 40.7, "LDA": 34.6, "HSE06": 35.8}, {"member": "Ge", "r²SCAN+rVV10": 39.8, "r²SCAN": 46.0, "PBEsol": 40.7, "LDA": 35.1, "HSE06": 41.5}, {"member": "Ce", "r²SCAN+rVV10": 42.3, "r²SCAN": 52.8, "PBEsol": 44.6, "LDA": 36.9, "HSE06": 50.9}, {"member": "Ti", "note": "In every method the tetragonal cell has distorted with the cell's own period, and only 67 to 75% of the Hf and Zr that could have eight bonds keep them. That can halve its permittivity.", "r²SCAN+rVV10": 44.4, "r²SCAN": 55.5, "PBEsol": 43.7, "LDA": 36.1, "HSE06": 42.2}], "agreement": {"margin": 0.4, "all methods": {"on_each_member's_sign": {"agree": 4, "disagree": 0}, "on_each_pair's_order": {"agree": 4, "disagree": 1, "too_close_to_tell": 1}}, "r²SCAN against r²SCAN+rVV10": {"on_each_member's_sign": {"agree": 4, "disagree": 0}, "on_each_pair's_order": {"agree": 5, "disagree": 0, "too_close_to_tell": 1}, "mean_difference": 7.25, "mean_absolute_difference_as_percent_of_the_mean_size": 17.4, "mean_absolute_difference_in_changes_between_members_as_percent_of_their_mean_size": 212.5}, "PBEsol against r²SCAN+rVV10": {"on_each_member's_sign": {"agree": 4, "disagree": 0}, "on_each_pair's_order": {"agree": 4, "disagree": 1, "too_close_to_tell": 1}, "mean_difference": 0.775, "mean_absolute_difference_as_percent_of_the_mean_size": 2.7, "mean_absolute_difference_in_changes_between_members_as_percent_of_their_mean_size": 58.1}, "LDA against r²SCAN+rVV10": {"on_each_member's_sign": {"agree": 4, "disagree": 0}, "on_each_pair's_order": {"agree": 4, "disagree": 1, "too_close_to_tell": 1}, "mean_difference": -5.97, "mean_absolute_difference_as_percent_of_the_mean_size": 14.3, "mean_absolute_difference_in_changes_between_members_as_percent_of_their_mean_size": 68.1}, "HSE06 against r²SCAN+rVV10": {"on_each_member's_sign": {"agree": 4, "disagree": 0}, "on_each_pair's_order": {"agree": 4, "disagree": 1, "too_close_to_tell": 1}, "mean_difference": 0.95, "mean_absolute_difference_as_percent_of_the_mean_size": 10.1, "mean_absolute_difference_in_changes_between_members_as_percent_of_their_mean_size": 266.3}}}, {"quantity": "the monoclinic phase's mean static permittivity", "methods_and_checks": ["DFT, for one domain at 0 K, from structures that the learned potential PET-MAD proposed. Each functional has its own relaxations. Against measurements, the static permittivity of stress-free cells in r²SCAN+rVV10 had errors of −31 to +145% (8 values) in HfO2 and its alloys and −11 to +27% (6 values) in ZrO2 and its alloys."], "members": [{"member": "Si", "r²SCAN+rVV10": 20.2, "r²SCAN": 19.9, "PBEsol": 20.2, "LDA": 20.6, "HSE06": 19.0}, {"member": "Ge", "r²SCAN+rVV10": 19.7, "r²SCAN": 20.3, "PBEsol": 20.5, "LDA": 19.3, "HSE06": 19.5}, {"member": "Ce", "r²SCAN+rVV10": 20.1, "r²SCAN": 20.7, "PBEsol": 21.1, "LDA": 19.8, "HSE06": 20.0}, {"member": "Ti", "r²SCAN+rVV10": 19.6, "r²SCAN": 20.1, "PBEsol": 20.5, "LDA": 19.3, "HSE06": 19.4}], "agreement": {"margin": 0.2, "all methods": {"on_each_member's_sign": {"agree": 4, "disagree": 0}, "on_each_pair's_order": {"agree": 2, "disagree": 3, "too_close_to_tell": 1}}, "r²SCAN against r²SCAN+rVV10": {"on_each_member's_sign": {"agree": 4, "disagree": 0}, "on_each_pair's_order": {"agree": 2, "disagree": 1, "too_close_to_tell": 3}, "mean_difference": 0.35, "mean_absolute_difference_as_percent_of_the_mean_size": 2.5, "mean_absolute_difference_in_changes_between_members_as_percent_of_their_mean_size": 127.3}, "PBEsol against r²SCAN+rVV10": {"on_each_member's_sign": {"agree": 4, "disagree": 0}, "on_each_pair's_order": {"agree": 2, "disagree": 2, "too_close_to_tell": 2}, "mean_difference": 0.675, "mean_absolute_difference_as_percent_of_the_mean_size": 3.4, "mean_absolute_difference_in_changes_between_members_as_percent_of_their_mean_size": 140.9}, "LDA against r²SCAN+rVV10": {"on_each_member's_sign": {"agree": 4, "disagree": 0}, "on_each_pair's_order": {"agree": 4, "disagree": 0, "too_close_to_tell": 2}, "mean_difference": -0.15, "mean_absolute_difference_as_percent_of_the_mean_size": 1.8, "mean_absolute_difference_in_changes_between_members_as_percent_of_their_mean_size": 109.1}, "HSE06 against r²SCAN+rVV10": {"on_each_member's_sign": {"agree": 4, "disagree": 0}, "on_each_pair's_order": {"agree": 2, "disagree": 2, "too_close_to_tell": 2}, "mean_difference": -0.425, "mean_absolute_difference_as_percent_of_the_mean_size": 2.1, "mean_absolute_difference_in_changes_between_members_as_percent_of_their_mean_size": 150.0}}}]}